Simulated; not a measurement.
{"formula": "Rb2AgVS4", "space_group": "Fddd", "property": "phonon spectrum", "method": {"name": "harmonic phonons by finite displacements in r²SCAN+rVV10", "program": "The DFT code for the forces and phonopy 4.13 for the interpolation, with our own scripts for the force constants and sums", "known_error": "In our tests of r²SCAN on insulators without moments, the highest optical frequency at Γ, without any longitudinal shift, was typically 1.3% from the measured one (91 crystals) and the entropy at 298 K 1.2% (62), with nine in ten within about 6 and 4%, but one soft polar mode was 30% too low."}, "notes": ["The force constants are from frozen waves at 5 distinct wavevectors, on a superlattice that is at least 11 Å across.", "The LO–TO splitting is from Born charges and ε∞ found by perturbation theory with r²SCAN.", "The sums over the modes are given whether or not the crystal survives to each temperature, and leave out anharmonicity and thermal expansion.", "An instability between the calculated wavevectors could be missed, as could a weak one to a uniform strain.", "The Debye temperature is that of a Debye spectrum with the same mean frequency, and can lie far from the usual one, which rests on the sound waves.", "The dispersion's lines are in the reciprocal axes of the conventional cell, and run from Γ up to the wave that doubles the primitive cell. A point with * is interpolated, which is least sure for the lowest branches, and can make a real mode imaginary. At ζ = 0 the longitudinal modes have their shift for that direction.", "Wavevectors q are in the reciprocal axes of the conventional cell. After ≡ comes the shortest equivalent one.", "The remaining notes are on the crystal's structure and ground state.", "r²SCAN+rVV10 puts Cu's and Ag's filled d levels too high, so such a compound's gap is typically 0.6 to 1.1 eV too narrow, and can close."], "caution": "Some of these results are doubtful; see the notes after them.", "values": {"has_imaginary_modes": null, "highest_frequency_cm-1": 482, "optical_frequencies_at_gamma_cm-1": [7, 30, 34, 44, 47, 51, 52, 55, 76, 76, 80, 80, 86, 92, 95, 96, 98, 101, 102, 104, 104, 156, 160, 180, 180, 185, 186, 187, 190, 220, 221, 225, 226, 270, 270, 289, 291, 403, 405, 450, 454, 460, 465, 467, 480], "frequencies_at_zone_boundary_cm-1": {"q = (0, 0, 1)": [14, 14, 24, 24, 34, 34, 37, 37, 52, 52, 64, 64, 77, 77, 79, 79, 92, 92, 100, 100, 102, 102, 116, 116, 158, 158, 181, 181, 186, 186, 188, 188, 221, 221, 225, 225, 270, 270, 290, 290, 404, 404, 452, 452, 464, 464, 480, 480], "q = (1, 0, 0) ≡ (0, 1, 1)": [25, 25, 39, 39, 40, 40, 52, 52, 55, 55, 66, 66, 72, 72, 85, 85, 94, 94, 95, 95, 104, 104, 105, 105, 158, 158, 176, 176, 184, 184, 188, 188, 220, 220, 226, 226, 271, 271, 292, 292, 403, 403, 459, 459, 463, 463, 477, 477], "q = (1/2, 1/2, 1/2)": [25, 32, 38, 40, 43, 44, 50, 54, 56, 62, 72, 73, 75, 80, 86, 87, 92, 94, 99, 104, 111, 113, 113, 114, 147, 149, 178, 178, 182, 183, 187, 189, 226, 227, 228, 228, 262, 263, 294, 295, 403, 404, 464, 464, 467, 470, 470, 480], "q = (0, 1, 0)": [29, 29, 33, 33, 52, 52, 53, 53, 53, 53, 56, 56, 76, 76, 86, 86, 88, 88, 100, 100, 104, 104, 105, 105, 158, 158, 176, 176, 184, 184, 189, 189, 220, 220, 226, 226, 271, 271, 292, 292, 403, 403, 457, 457, 466, 466, 477, 477]}, "dispersion_cm-1": {"(ζ, 0, 0)": {"ζ = 0": [0, 0, 0, 7, 30, 34, 44, 47, 51, 55, 55, 76, 76, 80, 80, 91, 91, 95, 96, 98, 101, 102, 103, 104, 160, 162, 180, 181, 185, 186, 187, 190, 220, 221, 225, 226, 270, 271, 289, 291, 403, 405, 454, 460, 465, 467, 478, 480], "ζ = 1/2*": [18, 34, 37, 42, 44, 44, 48, 50, 57, 66, 75, 76, 77, 78, 81, 88, 89, 92, 101, 107, 109, 112, 113, 114, 147, 150, 179, 180, 181, 181, 186, 189, 226, 227, 227, 229, 262, 263, 293, 295, 403, 404, 464, 465, 466, 469, 475, 476], "ζ = 1": [25, 25, 39, 39, 40, 40, 52, 52, 55, 55, 66, 66, 72, 72, 85, 85, 94, 94, 95, 95, 104, 104, 105, 105, 158, 158, 176, 176, 184, 184, 188, 188, 220, 220, 226, 226, 271, 271, 292, 292, 403, 403, 459, 459, 463, 463, 477, 477]}, "(0, ζ, 0)": {"ζ = 0": [0, 0, 0, 7, 30, 34, 44, 47, 52, 54, 55, 76, 76, 80, 80, 86, 91, 95, 96, 98, 102, 103, 104, 120, 156, 160, 180, 181, 186, 186, 187, 190, 220, 221, 225, 226, 270, 271, 289, 291, 403, 405, 450, 454, 465, 467, 480, 480], "ζ = 1/2*": [16, 22, 24, 36, 38, 41, 42, 50, 54, 54, 55, 68, 77, 78, 79, 87, 91, 94, 98, 99, 99, 103, 105, 116, 157, 159, 178, 178, 184, 185, 188, 190, 220, 221, 225, 226, 271, 271, 291, 291, 403, 404, 453, 458, 462, 471, 475, 479], "ζ = 1": [29, 29, 33, 33, 52, 52, 53, 53, 53, 53, 56, 56, 76, 76, 86, 86, 88, 88, 100, 100, 104, 104, 105, 105, 158, 158, 176, 176, 184, 184, 189, 189, 220, 220, 226, 226, 271, 271, 292, 292, 403, 403, 457, 457, 466, 466, 477, 477]}, "(0, 0, ζ)": {"ζ = 0": [0, 0, 0, 7, 30, 34, 44, 47, 51, 52, 56, 76, 76, 80, 80, 86, 91, 95, 96, 98, 101, 102, 103, 121, 156, 160, 181, 181, 185, 186, 187, 190, 221, 221, 225, 226, 270, 271, 289, 291, 403, 405, 450, 454, 460, 467, 480, 480], "ζ = 1/2*": [9, 9, 17, 21, 28, 32, 42, 43, 52, 52, 57, 76, 76, 79, 80, 80, 88, 94, 97, 101, 102, 103, 108, 120, 157, 159, 181, 181, 186, 186, 187, 189, 221, 221, 225, 226, 270, 270, 289, 291, 403, 404, 451, 453, 462, 466, 480, 480], "ζ = 1": [14, 14, 24, 24, 34, 34, 37, 37, 52, 52, 64, 64, 77, 77, 79, 79, 92, 92, 100, 100, 102, 102, 116, 116, 158, 158, 181, 181, 186, 186, 188, 188, 221, 221, 225, 225, 270, 270, 290, 290, 404, 404, 452, 452, 464, 464, 480, 480]}}, "density_of_states": {"bin_width_cm-1": 25, "percent_of_modes": [2, 12, 12, 14, 10, 1, 3, 12, 3, 6, 4, 4, 0, 0, 0, 0, 4, 0, 10, 3]}, "mean_frequency_cm-1": 182, "mean_frequency_by_element_cm-1": {"Rb": 71, "Ag": 86, "V": 311, "S": 229}, "debye_temperature_of_the_mean_frequency_K": 349, "widest_gap_cm-1": 108, "branch_groups": [{"branches": 24, "range_cm-1": [0, 121], "kinetic_energy_percent": {"Rb": 49, "S": 25, "Ag": 20}}, {"branches": 2, "range_cm-1": [147, 162], "kinetic_energy_percent": {"S": 44, "Ag": 30, "V": 24}}, {"branches": 6, "range_cm-1": [176, 190], "kinetic_energy_percent": {"S": 83, "V": 12}}, {"branches": 4, "range_cm-1": [220, 229], "kinetic_energy_percent": {"S": 92}}, {"branches": 2, "range_cm-1": [262, 271], "kinetic_energy_percent": {"S": 95}}, {"branches": 2, "range_cm-1": [289, 295], "kinetic_energy_percent": {"S": 89}}, {"branches": 2, "range_cm-1": [403, 405], "kinetic_energy_percent": {"S": 100}}, {"branches": 6, "range_cm-1": [450, 482], "kinetic_energy_percent": {"V": 53, "S": 46}}], "zero_point_energy_meV_per_atom": 33.8, "vibrational_free_energy_meV_per_atom": {"50 K": 32, "100 K": 26, "200 K": 3, "298 K": -31, "600 K": -177, "1000 K": -429}, "vibrational_entropy_J_per_K_mol_atoms": {"50 K": 7.2, "100 K": 15.9, "200 K": 28.7, "298 K": 37.4, "600 K": 54.0, "1000 K": 66.5}, "isochoric_heat_capacity_J_per_K_mol_atoms": {"50 K": 9.7, "100 K": 15.7, "200 K": 20.8, "298 K": 22.8, "600 K": 24.3, "1000 K": 24.7}, "isochoric_specific_heat_at_298_K_J_per_g_K": 0.398, "mean_on_site_force_constant_N_per_m": {"Rb": 30, "Ag": 73, "V": 381, "S": 129}, "rms_displacement_along_one_axis_at_298_K_Å": null, "rms_displacement_along_one_axis_at_0_K_Å": null, "rms_displacement_by_axis_at_298_K_Å": null}, "structure": {"origin_choice": 2, "cell": {"a": 5.784, "b": 13.261, "c": 22.892}, "sites": [["Rb", "16g", 0.125, 0.125, 0.4439], ["Ag", "8a", 0.125, 0.125, 0.125], ["V", "8b", 0.125, 0.125, 0.625], ["S", "32h", 0.0796, 0.2773, 0.9309]], "relaxed_in": "r²SCAN+rVV10", "starting_structure": "a measured one from the Crystallography Open Database"}, "ground_state": {"method": "r²SCAN+rVV10", "program": "dft", "energy_above_hull_meV_per_atom": 0, "magnetic_order": "none"}, "notes_on_the_results": {"notes": ["The mode of 7 cm⁻¹ at Γ is within the calculation's noise of zero, and so might be imaginary.", "The optical frequencies at Γ are without the shift of the longitudinal modes, which takes none above the highest.", "The zone's boundary is listed only where a wave doubles the cell. The softest mode there has 41% of its kinetic energy on Rb, 27% on S, 21% on Ag and 11% on V.", "A mode at Γ or on the zone's boundary is too soft, beside the calculation's noise, to be sure of its frequency or that it's real, so the displacements are unsettled and may be far off, and the sums at 50 to 200 K are less sure than the rest."]}, "run_times": {"this_property": ["r²SCAN+rVV10 single point, 60 runs: from 14 s (16 atoms, 96 k-points) to 82 s (32 atoms, 48 k-points) on 16 vCPUs, summing to 41 min.", "r²SCAN DFPT permittivity and Born charges with their ground state (16 atoms, 40 k-points, further k-points of its own for the field's response): 15 s on 16 vCPUs (AMD EPYC).", "phonopy, phonon spectrum and thermal properties from given force constants (16 atoms): 5 s on 4 vCPUs (AMD EPYC).", "phonopy, phonon density of states from given force constants (16 atoms): 3 s on 4 vCPUs (AMD EPYC).", "phonopy, phonon dispersion from given force constants (16 atoms): 2 s on 4 vCPUs (AMD EPYC).", "Together these used 11 vCPU-hours."]}}